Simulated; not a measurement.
{"formula": "Y2CuAl7", "space_group": "P4mm", "property": "electric field gradients and quadrupole couplings", "method": {"name": "r²SCAN", "program": "dft", "known_error": "In our tests on 74 crystals, 83 quadrupole couplings of various elements lay typically 10% from the measured ones, and within 25% four times in five, though small ones can be far off."}, "notes": ["The gradients are for atoms at rest. Vzz is the tensor's principal value of largest size. A coupling is the size of eQVzz/h, for the isotope's tabulated quadrupole moment Q (Stone, IAEA, INDC(NDS)-0833, 2021). A site's number counts its element's sites in the structure's order."], "structure": {"cell": {"a": 4.139, "c": 11.018}, "sites": [["Y", "1a", 0, 0, 0], ["Y", "1b", 0.5, 0.5, 0.4981], ["Cu", "1a", 0, 0, 0.3822], ["Al", "1a", 0, 0, 0.5933], ["Al", "1b", 0.5, 0.5, 0.1136], ["Al", "1b", 0.5, 0.5, 0.8888], ["Al", "2c", 0.5, 0, 0.264], ["Al", "2c", 0.5, 0, 0.7428]], "relaxed_in": "r²SCAN", "starting_structure": "a guess, made by putting other elements into another crystal's structure, and relaxing or resizing it with learned potentials"}, "values": {"sites": {"Y1": {"Vzz_1e21_V_per_m2": 3.97, "asymmetry": 0.0}, "Y2": {"Vzz_1e21_V_per_m2": 3.89, "asymmetry": 0.0}, "Cu": {"Vzz_1e21_V_per_m2": 0.51, "asymmetry": 0.0, "Vzz_axis": "along c (towards a neighbouring Al)", "isotope": "63Cu", "quadrupole_coupling_size_MHz": 2.71, "highest_NQR_line_MHz": 1.36}, "Al1": {"Vzz_1e21_V_per_m2": -0.93, "asymmetry": 0.0, "isotope": "27Al", "quadrupole_coupling_size_MHz": 3.3, "highest_NQR_line_MHz": 0.991}, "Al2": {"Vzz_1e21_V_per_m2": -0.41, "asymmetry": 0.0, "isotope": "27Al", "quadrupole_coupling_size_MHz": 1.46, "highest_NQR_line_MHz": 0.438}, "Al3": {"Vzz_1e21_V_per_m2": -0.46, "asymmetry": 0.0, "isotope": "27Al", "quadrupole_coupling_size_MHz": 1.63, "highest_NQR_line_MHz": 0.489}, "Al4": {"Vzz_1e21_V_per_m2": 1.23, "asymmetry": 0.11, "isotope": "27Al", "quadrupole_coupling_size_MHz": 4.35, "highest_NQR_line_MHz": 1.3}, "Al5": {"Vzz_1e21_V_per_m2": -1.19, "asymmetry": 0.0, "isotope": "27Al", "quadrupole_coupling_size_MHz": 4.2, "highest_NQR_line_MHz": 1.26}}}, "ground_state": {"method": "r²SCAN", "program": "dft", "energy_above_hull_meV_per_atom": 58, "magnetic_order": "none"}, "notes_on_the_results": {"notes": ["By Löwdin's projections, Cu's d orbitals hold 9.70 electrons, and dxy + dx²−y² − (dxz + dyz)/2 − dz² is 0.00, with z along the axis of Vzz. These counts move charge from anions to cations, so they compare only between sites with like neighbours, and to about 0.03 electron. A positive imbalance makes Vzz more positive, but uneven p orbitals, which aren't counted, often outweigh it.", "At Y1, Y2, Al1, Al2, Al3, Al4 and Al5, a coarser mesh of k-points may change the gradient by up to a quarter, or by 0.04 × 10²¹ V/m² where it is small."]}, "run_times": {"this_property": ["r²SCAN single point with electric field gradients (10 atoms, 2,000 k-points): 13 s on 16 vCPUs (AMD EPYC).", "r²SCAN single point with electric field gradients (10 atoms, 968 k-points): 24 s on 4 vCPUs (AMD EPYC).", "r²SCAN single point (10 atoms, 432 k-points): 17 s on 4 vCPUs (AMD EPYC).", "Together these used 6.2 vCPU-minutes."]}}